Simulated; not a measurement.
{"material": "amorphous SiO₂/largely crystalline HfO₂ with an oxide layer of 50% Hg and 50% Yb", "family": "dipole layers between amorphous silica and largely crystalline hafnia", "design": {"dopant": "Yb", "codopant": "Hg", "share": 50}, "added_cations_1e14_per_cm2": {"Hg": 3.63, "Yb": 3.63}, "method": "Learned potentials made this structure. NEP89 quenched the two films, and PET-MAD relaxed them, and then, with every mass set to 25 u, melted the middle of the stack at 5000 K, held it at 3200 K for 4.5 ps, cooled it to 1400 K in 9 ps and then to 100 K, and relaxed it. r²SCAN in VASP at 420 eV (PAW, Γ point, dipole correction) then relaxed it for up to 12 steps, towards 0.12 eV/Å. Atoms tagged 0 stayed where the potentials put them, and those tagged 2 moved as one body. A threshold shift is the vacuum step of a blank, which is the same stack with a layer of HfO₂, less this stack's. The learned potential is poor for open 4f shells, so it melted Lu in place of Yb, and only the DFT relaxation tells the two apart. There Yb is trivalent, with its 4f electrons held in the core, so their levels are left out of the gap. Our DFT code has no PAW file of Eu, Gd or Yb with 4f in the core, so VASP calculated these cells. The undoped ones are our DFT code's.", "check_against_measurements": "This method missed its check: for six elements, differences between mean shifts were 0.32 V off, where 0.25 was allowed and predicting no change gives 0.44. That supports a large change's direction, and not its size. The other quantities are unchecked. No measured shift was compared for Hg. No measured shift was compared for Yb.", "limits": "There is no silicon channel, gate metal or fixed charge, and the layer was put at the interface by hand. The potentials have no explicit long-range electrostatics. PET-MAD's energies favour large dipoles more than r²SCAN's do, so it probably exaggerates differences between layers. The slab's free faces can set its gap. The melt's height is fixed by an assumed volume for each oxide, which the added thickness mostly repeats.", "note": "This is one small glass. Its step scatters from glass to glass by 0.6 to 1.2 V, depending on the layer, so only the mean of many is a prediction. A state's shares are of its weight inside VASP's PAW spheres, and another division would give other shares.", "zero_of_the_shifts": "The blank only adds HfO₂ to HfO₂, which should shift nothing, yet its vacuum step lies 0.26 ± 0.05 V from that of the stack with no layer, for an unknown cause. So the zero of these shifts is unsure by about that much, and those from the blank were mostly more negative than the measured ones.", "r2SCAN": {"vacuum_step_hafnia_less_silica_eV": -0.566, "slab_gap_eV": 2.144, "highest_filled_state_shares": {"O": 0.92, "Si": 0.0, "Hf": 0.07, "Yb": 0.01, "Hg": 0.0}, "lowest_empty_state_shares": {"O": 0.33, "Si": 0.0, "Hf": 0.02, "Yb": 0.02, "Hg": 0.62}, "threshold_shift_V": -1.109, "largest_force_left_eV_per_angstrom": 0.906, "dopants": {"Hg": {"effective_coordination_number": 2.16, "oxygen_bond_angstrom": 2.16, "share_of_its_oxygens_on_Si": 0.5, "share_of_its_oxygens_on_Hf": 0.5}, "Yb": {"effective_coordination_number": 5.87, "oxygen_bond_angstrom": 2.226, "share_of_its_oxygens_on_Si": 0.41, "share_of_its_oxygens_on_Hf": 0.73}}, "Si_O_Si_bridges": 41, "oxygens_on_one_Si": 14, "O_O_bonds": 1}, "structure_from_the_learned_potentials": {"cell_angstrom": [10.5, 10.5, 29.0], "elements": "O O O Si O O O Si Si Si O O O O Si O O O O O O O O O O Si Si O O O Si Si O Si O O Si O O O Si Si Si O Si O O Si O O O O O O O O Si O Si O O Si Si O Si O Si Si O Si O O O Hf O O Hf O O Hf O O O Hf O O Hf Hf Hf O O Hf Hf O O O Hf Hf O O O O O O O Hf O Hf Hf Hf O O O O O O O Hf O O Hf O O Hf O Hf O O O Hf Hf O Hf O O O O O O O O Hf Hf O Yb O O Yb Yb O O Hg O O Hg Hg O Yb O O Hg O", "tags": "100111011010110110000010100110101110001000001010011100100010110000110111221221111112122221112211212222122111121212221111221121111111212112222121111111111111111111", "positions_angstrom": [[7.113, 8.733, 13.42], [8.244, 7.063, 5.213], [1.873, 1.411, 7.032], [2.814, 5.386, 14.145], [6.502, 1.069, 11.659], [2.38, 6.285, 10.209], [1.326, 9.439, 7.302], [8.199, 6.106, 11.336], [9.626, 2.494, 9.633], [7.905, 9.722, 8.509], [8.807, 10.201, 12.009], [9.821, 8.393, 6.492], [7.073, 5.75, 12.477], [7.969, 3.202, 11.9], [4.308, 3.884, 6.422], [2.374, 5.036, 12.587], [5.919, 3.082, 10.037], [9.495, 9.501, 8.838], [7.973, 9.884, 5.298], [5.726, 4.216, 5.698], [7.394, 2.097, 5.566], [3.8, 10.243, 7.527], [9.803, 8.666, 13.822], [7.485, 3.846, 7.615], [7.746, 5.883, 9.725], [7.238, 3.66, 6.002], [0.405, 1.994, 6.782], [10.44, 2.703, 11.047], [5.508, 3.234, 12.685], [1.698, 5.361, 7.768], [0.374, 6.526, 17.323], [2.68, 9.256, 8.149], [3.629, 4.093, 10.56], [10.328, 8.741, 15.358], [8.507, 1.404, 10.017], [7.784, 0.582, 7.628], [1.443, 4.853, 6.238], [3.001, 4.612, 5.727], [8.805, 1.896, 16.171], [8.394, 4.509, 5.224], [8.338, 4.94, 8.473], [3.43, 1.327, 7.422], [1.965, 6.646, 8.708], [0.536, 7.417, 8.765], [7.756, 0.326, 10.958], [4.382, 4.26, 8.026], [9.257, 4.02, 9.388], [0.031, 8.687, 7.894], [7.431, 8.528, 7.47], [2.281, 9.738, 9.642], [1.501, 2.195, 15.655], [4.431, 7.481, 17.674], [0.649, 3.451, 6.145], [0.347, 5.81, 5.435], [7.112, 9.752, 9.907], [4.195, 2.248, 6.335], [9.213, 5.822, 5.75], [9.158, 5.789, 7.377], [6.475, 2.701, 11.53], [9.852, 1.128, 5.902], [4.867, 9.049, 15.602], [9.542, 3.658, 12.106], [8.248, 0.815, 6.074], [3.086, 7.684, 8.089], [8.273, 8.459, 6.055], [10.147, 2.132, 8.177], [3.308, 5.559, 11.32], [4.449, 3.34, 9.371], [3.798, 1.894, 8.894], [8.552, 8.739, 12.777], [1.345, 9.456, 15.385], [4.461, 6.469, 11.925], [8.997, 0.872, 21.511], [5.073, 9.708, 22.212], [6.647, 3.39, 18.578], [3.799, 2.566, 23.409], [5.272, 6.029, 21.899], [1.906, 6.953, 17.758], [9.389, 7.736, 21.086], [4.765, 4.123, 19.179], [6.89, 8.237, 17.859], [3.17, 9.703, 17.538], [4.332, 9.709, 12.969], [2.693, 7.592, 23.156], [4.184, 4.521, 14.459], [0.905, 4.242, 21.716], [5.166, 2.496, 21.869], [7.626, 0.829, 23.047], [0.235, 6.238, 21.699], [7.66, 5.795, 18.28], [4.629, 2.224, 19.84], [5.394, 9.536, 17.527], [2.452, 4.245, 23.018], [3.254, 9.546, 23.604], [8.681, 3.576, 21.215], [7.107, 6.872, 20.824], [10.334, 2.44, 21.976], [1.781, 0.538, 16.7], [5.872, 7.977, 22.701], [6.721, 5.816, 23.396], [3.659, 4.149, 21.373], [6.187, 4.214, 21.492], [4.808, 6.024, 19.797], [8.587, 9.35, 23.009], [0.998, 8.187, 22.246], [1.39, 4.367, 19.572], [3.203, 1.63, 17.662], [3.237, 0.558, 19.459], [9.013, 0.415, 17.837], [7.848, 7.451, 22.57], [2.121, 9.368, 19.938], [8.995, 2.499, 23.529], [10.016, 5.307, 19.914], [1.322, 2.575, 23.581], [1.423, 6.0, 23.46], [0.977, 0.583, 22.041], [4.761, 9.628, 19.56], [8.475, 4.093, 19.263], [8.952, 2.372, 18.559], [2.907, 4.212, 18.33], [10.084, 9.679, 21.447], [3.726, 7.619, 21.497], [0.472, 2.459, 19.871], [6.95, 2.508, 16.724], [6.01, 10.386, 23.787], [3.114, 7.692, 19.448], [8.933, 9.658, 19.509], [1.919, 2.37, 20.216], [6.07, 6.433, 15.14], [8.288, 7.636, 19.246], [6.215, 4.71, 13.993], [7.428, 3.98, 15.329], [7.759, 4.142, 22.894], [3.179, 6.951, 14.328], [6.29, 0.768, 21.482], [0.104, 4.896, 17.398], [1.889, 6.234, 20.314], [6.52, 2.581, 23.377], [9.151, 5.875, 22.906], [3.676, 0.77, 21.533], [3.878, 5.857, 23.418], [6.049, 6.365, 17.138], [2.552, 0.965, 23.18], [5.071, 4.62, 17.148], [2.912, 8.02, 16.122], [9.53, 5.224, 11.72], [9.904, 7.404, 18.224], [5.242, 7.832, 13.602], [10.289, 3.458, 15.621], [9.377, 9.59, 16.316], [1.809, 4.774, 15.236], [3.368, 9.792, 11.26], [0.206, 7.194, 15.81], [6.803, 0.533, 17.44], [3.03, 2.473, 12.568], [4.855, 0.736, 14.252], [10.073, 3.32, 13.556], [3.333, 3.429, 16.311], [5.219, 2.172, 15.661], [0.505, 0.511, 18.079], [0.793, 0.948, 12.885], [8.67, 7.641, 11.573]]}, "structure_after_r2SCAN": {"cell_angstrom": [10.5, 10.5, 29.0], "elements": "O O O Si O O O Si Si Si O O O O Si O O O O O O O O O O Si Si O O O Si Si O Si O O Si O O O Si Si Si O Si O O Si O O O O O O O O Si O Si O O Si Si O Si O Si Si O Si O O O Hf O O Hf O O Hf O O O Hf O O Hf Hf Hf O O Hf Hf O O O Hf Hf O O O O O O O Hf O Hf Hf Hf O O O O O O O Hf O O Hf O O Hf O Hf O O O Hf Hf O Hf O O O O O O O O Hf Hf O Yb O O Yb Yb O O Hg O O Hg Hg O Yb O O Hg O", "tags": "100111011010110110000010100110101110001000001010011100100010110000110111221221111112122221112211212222122111121212221111221121111111212112222121111111111111111111", "positions_angstrom": [[6.895, 8.781, 13.309], [8.244, 7.063, 5.213], [1.873, 1.411, 7.032], [2.772, 5.251, 14.096], [6.471, 1.055, 11.608], [2.348, 6.262, 10.202], [1.326, 9.439, 7.302], [8.066, 6.044, 11.354], [9.638, 2.51, 9.642], [7.905, 9.722, 8.509], [8.73, 10.142, 11.971], [9.821, 8.393, 6.492], [6.983, 5.659, 12.552], [7.922, 3.224, 11.827], [4.308, 3.884, 6.422], [2.329, 4.998, 12.537], [5.926, 3.066, 9.97], [9.495, 9.501, 8.838], [7.973, 9.884, 5.298], [5.726, 4.216, 5.698], [7.394, 2.097, 5.566], [3.8, 10.243, 7.527], [9.555, 8.464, 13.747], [7.485, 3.846, 7.615], [7.652, 5.781, 9.744], [7.238, 3.66, 6.002], [0.405, 1.994, 6.782], [10.4, 2.742, 11.102], [5.519, 3.183, 12.618], [1.698, 5.361, 7.768], [0.113, 6.274, 17.136], [2.68, 9.256, 8.149], [3.654, 4.083, 10.546], [10.009, 8.396, 15.286], [8.511, 1.412, 10.015], [7.784, 0.582, 7.628], [1.443, 4.853, 6.238], [3.001, 4.612, 5.727], [8.311, 1.287, 15.932], [8.394, 4.509, 5.224], [8.338, 4.94, 8.473], [3.43, 1.327, 7.422], [1.965, 6.646, 8.708], [0.536, 7.417, 8.765], [7.735, 0.315, 10.924], [4.382, 4.26, 8.026], [9.314, 4.048, 9.37], [0.031, 8.687, 7.894], [7.431, 8.528, 7.47], [2.276, 9.73, 9.641], [0.934, 2.014, 15.561], [4.059, 7.386, 17.721], [0.649, 3.451, 6.145], [0.347, 5.81, 5.435], [7.076, 9.762, 9.871], [4.195, 2.248, 6.335], [9.213, 5.822, 5.75], [9.158, 5.789, 7.377], [6.48, 2.669, 11.438], [9.852, 1.128, 5.902], [4.845, 8.735, 15.655], [9.463, 3.67, 12.141], [8.248, 0.815, 6.074], [3.086, 7.684, 8.089], [8.273, 8.459, 6.055], [10.147, 2.132, 8.177], [3.272, 5.527, 11.3], [4.443, 3.335, 9.348], [3.798, 1.894, 8.894], [8.351, 8.707, 12.696], [0.975, 9.173, 15.449], [4.426, 6.448, 11.885], [8.501, 0.608, 21.391], [4.578, 9.445, 22.092], [6.077, 3.11, 18.566], [3.304, 2.302, 23.29], [4.777, 5.765, 21.779], [1.617, 6.81, 17.499], [8.913, 7.482, 21.024], [4.195, 3.893, 19.143], [6.574, 7.97, 17.955], [3.055, 9.792, 17.246], [3.965, 9.432, 13.199], [2.197, 7.328, 23.036], [4.147, 4.36, 14.379], [0.409, 3.978, 21.596], [4.671, 2.232, 21.749], [7.131, 0.565, 22.927], [-0.261, 5.974, 21.579], [7.235, 5.524, 18.158], [4.108, 1.987, 19.74], [5.134, 9.315, 17.65], [1.957, 3.981, 22.899], [2.758, 9.283, 23.484], [8.166, 3.248, 21.096], [6.671, 6.533, 20.703], [9.838, 2.176, 21.856], [1.412, 0.402, 16.582], [5.376, 7.714, 22.581], [6.226, 5.553, 23.277], [3.163, 3.885, 21.254], [5.691, 3.951, 21.372], [4.32, 5.794, 19.712], [8.091, 9.086, 22.89], [0.502, 7.923, 22.126], [0.751, 4.098, 19.358], [2.604, 1.617, 17.607], [2.848, 0.363, 19.321], [8.655, -0.03, 17.61], [7.352, 7.187, 22.451], [1.839, 9.07, 19.598], [8.5, 2.235, 23.409], [9.358, 5.135, 19.822], [0.826, 2.311, 23.461], [0.927, 5.736, 23.34], [0.481, 0.319, 21.921], [4.438, 9.559, 19.532], [7.822, 3.898, 19.237], [8.554, 2.637, 17.907], [2.407, 4.092, 18.294], [9.588, 9.415, 21.328], [3.23, 7.355, 21.378], [-0.147, 2.209, 19.75], [6.638, 2.201, 16.79], [5.514, 10.122, 23.667], [2.649, 7.293, 19.351], [8.666, 9.339, 19.372], [1.318, 2.132, 20.037], [5.978, 6.221, 15.165], [8.041, 7.234, 19.174], [6.174, 4.568, 14.057], [7.318, 3.702, 15.423], [7.263, 3.879, 22.774], [3.151, 6.8, 14.344], [5.794, 0.504, 21.363], [-0.079, 4.645, 17.34], [1.29, 5.943, 20.096], [6.024, 2.318, 23.257], [8.656, 5.611, 22.787], [3.18, 0.506, 21.413], [3.382, 5.593, 23.298], [5.653, 6.224, 17.141], [2.056, 0.701, 23.06], [4.606, 4.538, 17.146], [2.746, 7.963, 16.034], [9.438, 5.24, 11.786], [9.622, 7.087, 18.078], [5.176, 7.644, 13.614], [9.523, 3.089, 15.851], [8.947, 9.098, 16.279], [1.753, 4.623, 15.148], [3.164, 9.581, 11.402], [-0.212, 6.812, 15.617], [6.521, 0.309, 17.585], [3.558, 2.314, 12.587], [4.732, 0.339, 14.538], [9.826, 3.265, 13.648], [2.976, 3.332, 16.3], [4.925, 2.0, 15.732], [0.066, 0.314, 17.884], [1.083, 1.942, 13.227], [8.422, 7.608, 11.492]]}, "run_times": ["melt and quench of 2 cells with the learned potential PET-MAD, 64 runs (162 atoms): 2,066 to 5,110 s each on 4 vCPUs (AMD EPYC, Intel Xeon).", "r²SCAN relaxation in VASP, 114 runs (162 atoms): 1,235 to 19,064 s each on 16 vCPUs (AMD EPYC, Intel Xeon).", "HSE06 single point in VASP, 3 runs (162 atoms): 1,603 to 1,974 s each on 16 vCPUs (AMD EPYC)."]}